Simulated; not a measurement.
{"formula": "Mn2SiO4", "space_group": "Pnma", "property": "Raman spectrum", "method": {"name": "harmonic modes at Γ, from force constants by displacements in r²SCAN+U, and Raman tensors by perturbation theory in PBEsol, with Placzek's formula for a powder's areas at 532 nm and 300 K, off resonance", "program": "The DFT code, with our own scripts for the modes, their symmetries and their areas", "known_error": "In our tests on 11 magnets with a gap, ten of them with a U, half of 62 measured Raman lines were met within 1.2%, and nine in ten within 3.8%."}, "notes": ["Strongest means of largest area. Widths aren't calculated, and a narrow line may stand taller.", "At third order the DFT code takes a magnet only in a GGA without a U, whose gap is usually far too narrow, and the response may then be several times too large. So the lines' areas, the permittivity and any longitudinal frequency are unsettled, and nothing that rests on them counts as a value.", "Only a few kinds of bond are examined in naming a mode's motion, so it may also stretch others.", "Scattering by magnons is left out.", "The remaining notes are on the crystal's structure and ground state.", "In our tests on oxides of divalent Mn or Ni, the gap in r²SCAN with a U was mostly too narrow, by up to 1.8 eV.", "r²SCAN+U can choose the wrong magnetic order, or give one to a crystal that really has none."], "caution": "Some of these results are doubtful; see the notes after them.", "structure": {"cell": {"a": 10.586, "b": 6.273, "c": 4.903}, "sites": [["Mn", "4a", 0, 0, 0], ["Mn", "4c", 0.219, 0.25, 0.486], ["Si", "4c", 0.4034, 0.25, 0.9269], ["O", "4c", 0.0467, 0.25, 0.7105], ["O", "4c", 0.4063, 0.25, 0.2575], ["O", "8d", 0.164, 0.5415, 0.2867]], "relaxed_in": "r²SCAN+U (U = 1.7 eV on Mn)", "starting_structure": "a measured one from the Crystallography Open Database"}, "values": {"lines_allowed_by_symmetry": 36, "strongest_line_cm-1": null, "strongest_line_percent_of_area": null, "strongest_line_efficiency_1e-9_per_cm_per_sr": null, "total_efficiency_1e-9_per_cm_per_sr": null, "lines": [{"frequency_cm-1": 116, "symmetry": "B3g", "area_percent_of_strongest": null, "kinetic_energy_and_motion": "Mn 71%, O 23%"}, {"frequency_cm-1": 120, "symmetry": "Ag", "area_percent_of_strongest": null, "kinetic_energy_and_motion": "Mn 78%, O 17%"}, {"frequency_cm-1": 126, "symmetry": "B1g", "area_percent_of_strongest": null, "kinetic_energy_and_motion": "Mn 49%, O 42%"}, {"frequency_cm-1": 149, "symmetry": "B2g", "area_percent_of_strongest": null, "kinetic_energy_and_motion": "Mn 81%"}, {"frequency_cm-1": 165, "symmetry": "Ag", "area_percent_of_strongest": null, "kinetic_energy_and_motion": "Mn 67%, O 19%"}, {"frequency_cm-1": 176, "symmetry": "B3g", "area_percent_of_strongest": null, "kinetic_energy_and_motion": "O 87%; turns SiO₄ groups"}, {"frequency_cm-1": 199, "symmetry": "B2g", "area_percent_of_strongest": null, "kinetic_energy_and_motion": "Mn 48%, O 37%"}, {"frequency_cm-1": 216, "symmetry": "B1g", "area_percent_of_strongest": null, "kinetic_energy_and_motion": "O 74%, Mn 25%; turns SiO₄ groups"}, {"frequency_cm-1": 243, "symmetry": "Ag", "area_percent_of_strongest": null, "kinetic_energy_and_motion": "O 60%, Mn 23%, Si 16%; shifts SiO₄ groups"}, {"frequency_cm-1": 248, "symmetry": "Ag", "area_percent_of_strongest": null, "kinetic_energy_and_motion": "O 48%, Mn 29%, Si 23%; shifts SiO₄ groups"}, {"frequency_cm-1": 264, "symmetry": "B2g", "area_percent_of_strongest": null, "kinetic_energy_and_motion": "Mn 38%, O 38%, Si 23%"}, {"frequency_cm-1": 269, "symmetry": "B3g", "area_percent_of_strongest": null, "kinetic_energy_and_motion": "O 50%, Si 35%; shifts SiO₄ groups"}, {"frequency_cm-1": 274, "symmetry": "B1g", "area_percent_of_strongest": null, "kinetic_energy_and_motion": "O 51%, Si 31%, Mn 17%; shifts SiO₄ groups"}, {"frequency_cm-1": 281, "symmetry": "B2g", "area_percent_of_strongest": null, "kinetic_energy_and_motion": "O 51%, Si 27%, Mn 22%; shifts SiO₄ groups"}, {"frequency_cm-1": 283, "symmetry": "Ag", "area_percent_of_strongest": null, "kinetic_energy_and_motion": "O 90%; turns SiO₄ groups"}, {"frequency_cm-1": 298, "symmetry": "B2g", "area_percent_of_strongest": null, "kinetic_energy_and_motion": "O 95%; turns SiO₄ groups"}, {"frequency_cm-1": 298, "symmetry": "B1g", "area_percent_of_strongest": null, "kinetic_energy_and_motion": "O 91%; turns SiO₄ groups"}, {"frequency_cm-1": 310, "symmetry": "B3g", "area_percent_of_strongest": null, "kinetic_energy_and_motion": "O 99%; turns SiO₄ groups"}, {"frequency_cm-1": 374, "symmetry": "B1g", "area_percent_of_strongest": null, "kinetic_energy_and_motion": "O 100%; bends SiO₄ groups"}, {"frequency_cm-1": 382, "symmetry": "Ag", "area_percent_of_strongest": null, "kinetic_energy_and_motion": "O 95%; bends SiO₄ groups"}, {"frequency_cm-1": 385, "symmetry": "B2g", "area_percent_of_strongest": null, "kinetic_energy_and_motion": "O 96%; bends SiO₄ groups"}, {"frequency_cm-1": 395, "symmetry": "B3g", "area_percent_of_strongest": null, "kinetic_energy_and_motion": "O 98%; bends SiO₄ groups"}, {"frequency_cm-1": 502, "symmetry": "Ag", "area_percent_of_strongest": null, "kinetic_energy_and_motion": "O 82%, Si 18%; bends SiO₄ groups"}, {"frequency_cm-1": 533, "symmetry": "B2g", "area_percent_of_strongest": null, "kinetic_energy_and_motion": "O 85%; bends SiO₄ groups"}, {"frequency_cm-1": 542, "symmetry": "B3g", "area_percent_of_strongest": null, "kinetic_energy_and_motion": "O 87%; bends SiO₄ groups"}, {"frequency_cm-1": 544, "symmetry": "B1g", "area_percent_of_strongest": null, "kinetic_energy_and_motion": "O 88%; bends SiO₄ groups"}, {"frequency_cm-1": 561, "symmetry": "Ag", "area_percent_of_strongest": null, "kinetic_energy_and_motion": "O 75%, Si 25%; bends SiO₄ groups"}, {"frequency_cm-1": 575, "symmetry": "B2g", "area_percent_of_strongest": null, "kinetic_energy_and_motion": "O 75%, Si 23%; bends SiO₄ groups"}, {"frequency_cm-1": 807, "symmetry": "Ag", "area_percent_of_strongest": null, "kinetic_energy_and_motion": "O 82%, Si 18%; stretches Si–O"}, {"frequency_cm-1": 816, "symmetry": "B2g", "area_percent_of_strongest": null, "kinetic_energy_and_motion": "O 83%, Si 17%; stretches Si–O"}, {"frequency_cm-1": 838, "symmetry": "Ag", "area_percent_of_strongest": null, "kinetic_energy_and_motion": "O 76%, Si 24%; stretches Si–O"}, {"frequency_cm-1": 841, "symmetry": "B2g", "area_percent_of_strongest": null, "kinetic_energy_and_motion": "O 74%, Si 26%; stretches Si–O"}, {"frequency_cm-1": 868, "symmetry": "B3g", "area_percent_of_strongest": null, "kinetic_energy_and_motion": "O 55%, Si 45%; stretches Si–O antisymmetrically"}, {"frequency_cm-1": 893, "symmetry": "B1g", "area_percent_of_strongest": null, "kinetic_energy_and_motion": "O 54%, Si 45%; stretches Si–O antisymmetrically"}, {"frequency_cm-1": 934, "symmetry": "Ag", "area_percent_of_strongest": null, "kinetic_energy_and_motion": "O 56%, Si 44%; stretches Si–O antisymmetrically"}, {"frequency_cm-1": 944, "symmetry": "B2g", "area_percent_of_strongest": null, "kinetic_energy_and_motion": "O 56%, Si 44%; stretches Si–O antisymmetrically"}], "optical_modes_by_where_symmetry_allows_them": {"Raman": "11Ag + 7B1g + 11B2g + 7B3g", "infrared": "13B1u + 9B2u + 13B3u", "neither Raman nor infrared": "10Au"}, "mean_electronic_permittivity_in_PBEsol": null}, "ground_state": {"method": "r²SCAN+U", "program": "dft", "energy_above_hull_meV_per_atom": 0, "magnetic_order": "antiferromagnetic"}, "notes_on_the_results": {"notes": ["By the unsettled areas, the line of largest area, at 807 cm⁻¹ and of symmetry Ag, has an efficiency of 301 × 10⁻⁹ per cm and steradian, and 29% of the area of all the lines. Together, they have 1049 × 10⁻⁹ per cm and steradian.", "The line at 838 cm⁻¹ is 68% as strong as the strongest, so the calculation's error could make them change places.", "In the vibration at 807 cm⁻¹, with the largest move of an atom taken as 0.1 Å, the first-order changes of length include +0.01 to +0.14 Å for Si–O (1.62 to 1.66 Å long, and changing most at 1.66) and −0.07 to 0.00 Å for Mn–O (2.13 to 2.33 Å long, and changing most at 2.13).", "For the three strongest lines by the unsettled areas, the sites with at least 15% of the kinetic energy are: O1 (64%) and Si (18%) in the Ag line at 807 cm⁻¹; O3 (57%), Si (24%) and O2 (17%) in the Ag line at 838 cm⁻¹; Mn2 (49%) and O3 (40%) in the B1g line at 126 cm⁻¹. An element's sites are numbered in the structure's order.", "With a least direct gap of only 1.32 eV in PBEsol, the Raman strengths are rough, and in our test a gap of 1.2 eV gave ZnO the wrong strongest line. They grow fast as a gap narrows, so any error in the gap shows in them, and a laser of 2.33 eV that is near the real gap, or above it, gives other strengths, by resonance.", "A separate calculation of its harmonic spectrum, by frozen waves, found no imaginary mode at its own wavevectors."]}, "run_times": {"this_property": ["r²SCAN+U finite-difference Γ-point phonons with their ground state (28 atoms, 48 k-points, spin-polarised): 25 min on 16 vCPUs (AMD EPYC).", "PBEsol single point (28 atoms, 36 k-points, spin-polarised): 21 s on 4 vCPUs (AMD EPYC).", "PBEsol single point (28 atoms, 120 k-points, spin-polarised): 13 s on 16 vCPUs (AMD EPYC).", "PBEsol DFPT Raman tensors and χ⁽²⁾ with their ground state (28 atoms, 60 k-points, 96-point k-mesh for the field's response in a reduced basis, spin-polarised): 38 min on 16 vCPUs (AMD EPYC).", "PBEsol single point with band energies, 2 runs (28 atoms, 120 k-points, spin-polarised): 22 s (bands at 35 k-points) and 43 s (bands at 89 k-points) on 16 vCPUs (AMD EPYC).", "Together these used 17 vCPU-hours."]}}